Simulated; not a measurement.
{"film": "amorphous InGaZnO₄ of low density (4.75 g/cm³)", "defect": "an oxygen vacancy", "method": "Plane-wave PAW DFT in VASP 6.6.1, with the potentials In_d, Ga_d_GW, Zn, O and H, at 450 eV, in a periodic amorphous cell of about 72 metal atoms, made self-consistent at the one k-point (¼, ¼, ¼). Each run begins with a rough one in PBEsol, which in a charged cell gives a BRMIX warning, as it starts from neutral atoms. Every run is a single point at a structure that r²SCAN relaxed in our DFT code, in a cell that a learned potential had quenched. A defect's structure is a minimum from a search about one site. It needn't be the lowest there, nor its charge the stable one. The cell has one defect for about 100 O, and a uniform background cancels any charge. Its O are matched to the perfect film's by the least movement, which also names any vacant site, and a distance from the defect is from the nearest of that site and its H. The O K edge is the absorption of X-rays by one O's 1s electron, in the dipole approximation, as the mean of three polarisations. The cell is made self-consistent, without spin, with a whole 1s electron or half of one taken from that O and from the cell, in the meta-GGA r²SCAN or LAK. With that density held, the empty levels are found at four special k-points. A line's energy is its level, plus the cost in total energy of the whole hole in the same functional, plus one constant for each method, which puts crystalline ZnO's highest peak at 537.6 eV, the median of seven published spectra, which span 1.1 eV. Lines are Gaussians, 1 eV wide at half height, and there are no vibrations or excitations of a second electron. Everything is for 528 to 548 eV. The edge is where the cross-section first reaches 0.25 Mb, the mean energy is weighted by it, and a peak is a maximum that stands out by 3% of the highest. An initial-state shift is the depth of r²SCAN's 1s level with no hole, less the mean in the perfect cell. For that, the levels of the half of the atoms that lie furthest from the defect are aligned with the perfect cell's. The O is the hydroxyl's, or at a vacancy the one within 4 Å whose level the vacancy changes most, up or down. It's compared with the O at the same site of the perfect film. A film's spectrum would be the mean over all its O. In, Ga and Zn count as bonded to O within 2.65, 2.35 and 2.5 Å, and to H within 2.45, 2.2 and 2.25, and H to O within 1.3.", "film's_making": "The film is modelled by 8 cubic, periodic and stoichiometric cells of 168 atoms, with no surface and no hydrogen of their own. A learned potential cooled each from a melt, at 10 K/ps from 1,900 to 700 K, in a swollen box that it then released, which left it less dense, with wider voids. r²SCAN relaxed the cells to zero pressure, though a cube keeps a shear stress of about 1 GPa, and aged them: it put a vacancy (neutral, and +2) or a proton at each O, or a hydride beside each metal atom, relaxed, undid that and relaxed again, and kept any form that was over 0.04 eV lower with no O–O or metal–metal bond. A wider search can still find lower ones. A sputtered or ALD film isn't made so, and its structure may differ.", "known_errors": "At three sites in r²SCAN with a whole hole, a 3×3×3 mesh in place of the four k-points changed the cross-section by 1% on average, and moved the edge and peaks by at most 0.1 eV, though a faint peak can come or go. No larger cell was tried, and no second code has repeated a spectrum.", "lab_check": "Six measured peaks of crystalline β-Ga₂O₃, In₂O₃ and Mg(OH)₂ were compared with our nearest ones. On the scale that we had fixed beforehand, from the highest peaks of ZnO and MgO, r²SCAN's with a whole hole were 1.0 eV off on average, or 30% of the peaks' spacing, which misses our bar of 15%. That matched different peaks of MgO, so after seeing the spectra we set the scale here on ZnO alone. On it the miss is 0.5 eV (15%) with a whole hole in either functional, which is no fresh test. Half a hole does as well on the oxides, but gives no separate first peak in the hydroxide. The heights weren't checked, and we found no measured spectrum of a film like these or of a defect.", "series": "O K edges: oxygen vacancies in amorphous InGaZnO₄ of low density (4.75 g/cm³)", "cell": {"name": "cell 1, site 164", "atoms_with_no_defect": "In24 Ga24 Zn24 O96", "side_Å": 13.92, "film's_density_g/cm³": 4.75}, "charge": "0", "metals_about_the_vacant_site_in_the_perfect_film": "InGaZn", "atoms_within_4_Å_of_the_defect_or_described_below,_by_their_numbers_in_this_cell,_xyz_in_Å": "the vacant site: 0.00 0.00 0.00; In 5: -0.65 1.27 -0.52; Zn 54: 1.56 -0.05 -0.76; O 163: -2.55 0.09 -0.60; Ga 37: -2.06 -1.64 -0.71; O 73: -1.18 -2.37 0.74; O 135: -0.45 0.79 -2.67; Zn 70: 0.80 -2.53 1.05; O 80: -1.78 2.10 1.05; O 146: 2.53 -1.51 0.43; O 122: 1.80 -1.41 -2.15; O 97: -1.24 -2.19 -2.27; O 125: 2.83 1.32 -1.42; Zn 57: -2.32 0.95 2.49; O 133: -0.29 3.26 -1.51; O 99: -1.89 -0.82 3.09; Zn 61: 3.29 2.01 0.24; Ga 41: 2.54 -2.71 -1.06; O 142: 1.05 -3.71 -0.52", "about_this_form": ["In r²SCAN this form's highest filled level lies 0.3 to 0.7 eV under the conduction edge. ", "The film doesn't go back once this defect is undone, so its changes include a lasting rearrangement."], "O": "atom 135", "is": "the most changed O within 4 Å", "neighbours_(and_how_many_O_each_metal_has)": "Ga at 1.79 Å (4 O), In at 2.09 Å (5 O), In at 2.21 Å (4 O)", "from_the_defect_Å": 2.82, "in_the_perfect_film": "Ga at 1.80 Å (4 O), In at 2.11 Å (5 O), In at 2.13 Å (5 O)", "moved_from_there_Å": 0.06, "initial-state_shift_in_r²SCAN_eV": -0.62, "of_which_the_change_from_the_perfect_film_eV": -0.62, "absorption_in_the_perfect_film": {"cross-section_in_Mb_at_every_0.5_eV_from_528_eV": {"r²SCAN, whole hole": "0.00 0.00 0.00 0.00 0.00 0.01 0.05 0.15 0.33 0.60 0.89 1.03 0.86 0.65 0.62 0.69 0.72 0.73 0.79 0.88 0.86 0.77 0.67 0.61 0.56 0.51 0.45 0.39 0.36 0.36 0.35 0.33 0.33 0.34 0.34 0.35 0.34 0.34 0.32 0.34 0.40", "r²SCAN, half a hole": "0.00 0.00 0.00 0.00 0.01 0.03 0.10 0.19 0.30 0.49 0.73 0.93 0.92 0.76 0.68 0.74 0.80 0.85 0.92 1.01 1.03 0.94 0.84 0.78 0.74 0.69 0.63 0.55 0.50 0.46 0.42 0.40 0.40 0.40 0.41 0.40 0.38 0.35 0.35 0.40 0.45", "LAK, whole hole": "0.00 0.00 0.00 0.00 0.00 0.02 0.07 0.18 0.37 0.64 0.91 0.95 0.76 0.63 0.66 0.71 0.69 0.70 0.77 0.82 0.79 0.72 0.65 0.60 0.54 0.47 0.41 0.37 0.36 0.36 0.34 0.32 0.33 0.33 0.34 0.34 0.33 0.32 0.32 0.35 0.43"}, "peaks_in_eV_(and_Mb)": {"r²SCAN, whole hole": "533.4 (1.03), 537.7 (0.88)", "r²SCAN, half a hole": "533.7 (0.95), 537.8 (1.04)", "LAK, whole hole": "533.3 (0.98), 537.5 (0.82)"}, "edge_eV": {"r²SCAN, whole hole": 531.8, "r²SCAN, half a hole": 531.79, "LAK, whole hole": 531.71}, "mean_energy_eV": {"r²SCAN, whole hole": 538.43, "r²SCAN, half a hole": 538.72, "LAK, whole hole": 538.4}}, "absorption_with_the_defect": {"cross-section_in_Mb_at_every_0.5_eV_from_528_eV": {"r²SCAN, whole hole": "0.00 0.00 0.00 0.00 0.03 0.09 0.19 0.29 0.37 0.54 0.79 0.88 0.78 0.73 0.84 0.87 0.75 0.71 0.74 0.74 0.66 0.56 0.54 0.55 0.49 0.41 0.41 0.48 0.52 0.46 0.39 0.37 0.38 0.38 0.36 0.35 0.33 0.31 0.32 0.37 0.44", "r²SCAN, half a hole": "0.00 0.00 0.00 0.03 0.07 0.13 0.20 0.26 0.32 0.44 0.71 0.93 0.83 0.76 0.89 0.95 0.92 0.88 0.91 0.91 0.79 0.69 0.72 0.70 0.58 0.53 0.56 0.63 0.61 0.54 0.49 0.47 0.47 0.45 0.42 0.38 0.35 0.34 0.37 0.43 0.49", "LAK, whole hole": "0.00 0.00 0.00 0.01 0.04 0.11 0.20 0.29 0.38 0.58 0.82 0.87 0.77 0.76 0.83 0.75 0.69 0.68 0.69 0.67 0.58 0.55 0.56 0.54 0.46 0.40 0.42 0.49 0.51 0.43 0.37 0.37 0.37 0.37 0.35 0.32 0.30 0.30 0.33 0.39 0.45"}, "peaks_in_eV_(and_Mb)": {"r²SCAN, whole hole": "533.4 (0.88), 535.3 (0.88), 537.3 (0.75), 541.9 (0.52)", "r²SCAN, half a hole": "533.5 (0.93), 535.5 (0.95), 537.3 (0.93), 539.2 (0.73), 541.6 (0.64)", "LAK, whole hole": "533.3 (0.88), 535.0 (0.83), 541.8 (0.52)"}, "edge_eV": {"r²SCAN, whole hole": 531.29, "r²SCAN, half a hole": 531.37, "LAK, whole hole": 531.27}, "mean_energy_eV": {"r²SCAN, whole hole": 538.4, "r²SCAN, half a hole": 538.63, "LAK, whole hole": 538.36}}, "change_from_the_perfect_film_eV": {"edge": {"r²SCAN, whole hole": -0.51, "r²SCAN, half a hole": -0.42, "LAK, whole hole": -0.44}, "mean energy": {"r²SCAN, whole hole": -0.02, "r²SCAN, half a hole": -0.09, "LAK, whole hole": -0.04}}, "run_times": ["r²SCAN ground state, with core levels and field gradients, in VASP, 2 runs (167 to 168 atoms): 509 to 685 s each on 16 vCPUs (AMD EPYC, Intel Xeon).", "r²SCAN single point with a core hole, and its absorption at that density, in VASP, 2 runs (167 to 168 atoms): 1,815 to 1,832 s each on 16 vCPUs (Intel Xeon).", "r²SCAN single point with half a core hole, and its absorption at that density, in VASP, 2 runs (167 to 168 atoms): 2,534 to 3,238 s each on 16 vCPUs (AMD EPYC, Intel Xeon).", "LAK single point with a core hole, and its absorption at that density, in VASP, 2 runs (167 to 168 atoms): 2,747 to 2,798 s each on 16 vCPUs (Intel Xeon).", "LAK ground state, with core levels and field gradients, in VASP, 2 runs (167 to 168 atoms): 846 to 886 s each on 16 vCPUs (AMD EPYC)."]}